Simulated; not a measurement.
{"formula": "TeO2", "space_group": "P4_12_12", "property": "vacancy", "of": {"defect": "O vacancy", "charge": 0}, "method": {"name": "r²SCAN supercell, relaxed in a fixed cell", "program": "dft", "known_error": "In 25 pure metals the vacancy's energy was 0.3 eV from the measured one on average and up to 1.1 eV off, and O's in twelve oxides 0.8 eV and up to 1.9; no alloy or metallic compound was checked, and of magnetic compounds only two oxides, whose O vacancies were 0.3 and 0.9 eV too high."}, "notes": ["It is in a supercell of 72 atoms that repeats every 10.3 Å.", "In the compound the chemical potential of O is at most its element's, and wherever it is lower, the vacancy costs less by as much.", "Only the neutral defect was calculated, though in a crystal with a gap a charged one may cost less.", "The values leave out spin–orbit coupling.", "The remaining notes are on the crystal's structure and ground state.", "The gap in r²SCAN is typically 20 to 30% too narrow, by our tests."], "values": {"formation_energy_with_its_atom_put_in_its_element_eV": 2.66, "the_same_with_no_atom_moved_eV": 3.07, "element_as": "O₂ molecules", "change_of_net_moment_muB": 0.0}, "structure": {"cell": {"a": 4.845, "c": 7.7}, "sites": [["Te", "4a", 0.0299, 0.0299, 0], ["O", "8b", 0.1392, 0.2618, 0.1841]], "relaxed_in": "r²SCAN", "starting_structure": "a measured one from the Crystallography Open Database"}, "ground_state": {"method": "r²SCAN", "program": "dft", "energy_above_hull_meV_per_atom": 0, "magnetic_order": "none"}, "notes_on_the_results": {"notes": ["Relaxing moves the nearest atoms: 2 Te by between 0.22 Å inwards and 0.01 Å outwards.", "The crystal's gap in r²SCAN is 3.43 eV, and the vacancy leaves 2.0 electrons in it, about 1.2 eV above the valence band.", "A learned potential (PET-OMat) gave DFT its first guess, and found no other low minimum by pushing the atoms around this vacancy."]}, "run_times": {"this_property": ["The learned potential PET-OMat, relaxations of a supercell with a vacancy (71 atoms, 1 defect position): 44 s on 16 vCPUs (Intel Xeon).", "r²SCAN relaxation in a fixed cell, 2 runs (9 k-points): 1.8 min (72 atoms, 4 steps) and 3.8 min (71 atoms, 10 steps) on 16 vCPUs (AMD EPYC).", "r²SCAN single point, 4 runs (71 atoms): from 43 s (9 k-points) to 96 s (9 k-points, spin-polarised) on 16 vCPUs, summing to 5.1 min.", "r²SCAN single point, 2 runs (12 atoms): 5 s (108 k-points) and 6 s (54 k-points) on 4 vCPUs (AMD EPYC).", "Together these used 3.1 vCPU-hours.", "Its runs, timed or not, include those on the perfect crystal, but not any shared ones behind its element's energy."]}}